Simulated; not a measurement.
{"formula": "La2Pt4AsP3", "space_group": "P-4m2", "property": "Bader charges", "method": {"name": "r²SCAN, with Bader's analysis of the density", "program": "our DFT code", "known_error": "In our tests on over 100 crystals, our DFT code's and VASP's mean charges of an element differed by 0.01 e in the median, and by about 0.3 e at most, in perchlorates, where our DFT code's match a calculation with all the electrons."}, "notes": ["Sites are numbered by element in the order of the structure's list, and are given only where an element's atoms differ by 0.05 e or more.", "A Bader charge is not an oxidation state: in a salt it's usually smaller, and in an alloy it also counts how the atoms share the space.", "Our own script averages the atoms' charges, and gives any maximum of the density on a bond between two like atoms of a non-metal or metalloid to those atoms.", "Electrons between the atoms, as in an electride, count as an atom's unless the density has a maximum there.", "The values leave out spin–orbit coupling."], "structure": {"cell": {"a": 4.403, "c": 9.527}, "sites": [["La", "2g", 0, 0.5, 0.2493], ["Pt", "1a", 0, 0, 0], ["Pt", "1b", 0.5, 0.5, 0], ["Pt", "2g", 0, 0.5, 0.6202], ["As", "1c", 0.5, 0.5, 0.5], ["P", "1d", 0, 0, 0.5], ["P", "2g", 0, 0.5, 0.8721]], "relaxed_in": "r²SCAN", "starting_structure": "a calculated one from the Alexandria database"}, "values": {"mean_charges_e": {"La": 1.68, "Pt": -0.65, "As": -0.02, "P": -0.24}, "charges_of_unlike_sites_e": {"Pt1": -0.58, "Pt2": -0.57, "Pt3": -0.73}, "mean_basin_volumes_Å3": {"La": 20.1, "Pt": 20.1, "As": 16.2, "P": 16.0}}, "ground_state": {"method": "r²SCAN", "program": "our DFT code", "energy_above_hull_meV_per_atom": 112, "magnetic_order": "none"}, "run_times": {"this_property": ["Our DFT code, r²SCAN single point with Bader charges (10 atoms, 486 k-points): 29 s on 4 vCPUs (AMD EPYC)."]}}